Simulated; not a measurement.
{"series": "W adatoms on faces of Ag", "what_changes": "the face", "about": "These values are gathered from the members' own records, and the series may have further members that aren't given here. A pair of members is compared in the methods that have both. The methods disagree on it if two put it in opposite orders, each by more than any stated margin, and it's otherwise too close to tell if one is within that margin. Signs are counted likewise. A percentage is null where the mean size is within the margin. Agreement between methods doesn't show that they're right.", "quantities": [{"quantity": "barrier for hopping, in the easiest direction, in eV", "methods_and_checks": ["Plane-wave PAW in the DFT code. Sites and paths were searched on a learned potential that was corrected to each member's first method, and were converged in every semilocal one, while any hybrid's values are single points. A barrier for hopping is the highest saddle on the lowest route that was found from the adatom's lowest site to a copy of it, less that site's energy. On flat faces, mostly of metals, r²SCAN+rVV10's barriers have a median error of 26% against 87 measurements, which misses our mark of 20%."], "members": [{"member": "Ag(100)", "r²SCAN+rVV10": 0.618, "PBEsol": 0.803, "RPBE": 0.606}, {"member": "Ag(111)", "r²SCAN+rVV10": 0.037, "PBEsol": 0.033, "RPBE": 0.026}], "agreement": {"margin": 0.02, "all methods": {"on_each_member's_sign": {"agree": 2, "disagree": 0}, "on_each_pair's_order": {"agree": 1, "disagree": 0}}, "PBEsol against r²SCAN+rVV10": {"on_each_member's_sign": {"agree": 2, "disagree": 0}, "on_each_pair's_order": {"agree": 1, "disagree": 0}, "mean_difference": 0.0905, "mean_absolute_difference_as_percent_of_the_mean_size": 28.9, "mean_absolute_difference_in_changes_between_members_as_percent_of_their_mean_size": 32.5}, "RPBE against r²SCAN+rVV10": {"on_each_member's_sign": {"agree": 2, "disagree": 0}, "on_each_pair's_order": {"agree": 1, "disagree": 0}, "mean_difference": -0.0115, "mean_absolute_difference_as_percent_of_the_mean_size": 3.5, "mean_absolute_difference_in_changes_between_members_as_percent_of_their_mean_size": 0.2}}}, {"quantity": "barrier for exchange with a surface atom, in eV", "methods_and_checks": ["Plane-wave PAW in the DFT code. Sites and paths were searched on a learned potential that was corrected to each member's first method, and were converged in every semilocal one, while any hybrid's values are single points. In an exchange the adatom takes a surface atom's place, and that atom becomes the adatom. On flat faces, mostly of metals, r²SCAN+rVV10's barriers have a median error of 26% against 87 measurements, which misses our mark of 20%."], "members": [{"member": "Ag(100)", "r²SCAN+rVV10": 0.496, "PBEsol": 0.42, "RPBE": 0.291}, {"member": "Ag(110)", "note": "Its own record lists a doubt, and the adatom is only metastable on the surface. A rearranged structure has an adsorption energy of -3.73 eV in r²SCAN+rVV10.", "r²SCAN+rVV10": 0.116, "PBEsol": 0.096, "RPBE": 0.057}], "agreement": {"margin": 0.02, "all methods": {"on_each_member's_sign": {"agree": 2, "disagree": 0}, "on_each_pair's_order": {"agree": 1, "disagree": 0}}, "PBEsol against r²SCAN+rVV10": {"on_each_member's_sign": {"agree": 2, "disagree": 0}, "on_each_pair's_order": {"agree": 1, "disagree": 0}, "mean_difference": -0.048, "mean_absolute_difference_as_percent_of_the_mean_size": 15.7, "mean_absolute_difference_in_changes_between_members_as_percent_of_their_mean_size": 14.7}, "RPBE against r²SCAN+rVV10": {"on_each_member's_sign": {"agree": 2, "disagree": 0}, "on_each_pair's_order": {"agree": 1, "disagree": 0}, "mean_difference": -0.132, "mean_absolute_difference_as_percent_of_the_mean_size": 43.1, "mean_absolute_difference_in_changes_between_members_as_percent_of_their_mean_size": 38.4}}}, {"quantity": "adsorption energy, in eV", "methods_and_checks": ["Plane-wave PAW in the DFT code. Sites and paths were searched on a learned potential that was corrected to each member's first method, and were converged in every semilocal one, while any hybrid's values are single points. An adsorption energy is from the clean slab and the free atom, and is negative where the atom binds. Against 26 measured adsorption energies of metal atoms, nearly all on metals, r²SCAN+rVV10's median error is 26% (0.53 eV; always guessing the measured median gives 15%), and it binds too strongly in 21. That misses our mark of 10%."], "members": [{"member": "Ag(100)", "r²SCAN+rVV10": -2.667, "PBEsol": -3.16, "RPBE": -2.184}, {"member": "Ag(110)", "note": "Its own record lists a doubt, and the adatom is only metastable on the surface. A rearranged structure has an adsorption energy of -3.73 eV in r²SCAN+rVV10.", "r²SCAN+rVV10": -3.106, "PBEsol": -3.649, "RPBE": -2.522}, {"member": "Ag(111)", "r²SCAN+rVV10": -2.347, "PBEsol": -2.745, "RPBE": -1.851}], "agreement": {"margin": 0.02, "all methods": {"on_each_member's_sign": {"agree": 3, "disagree": 0}, "on_each_pair's_order": {"agree": 3, "disagree": 0}}, "PBEsol against r²SCAN+rVV10": {"on_each_member's_sign": {"agree": 3, "disagree": 0}, "on_each_pair's_order": {"agree": 3, "disagree": 0}, "mean_difference": -0.478, "mean_absolute_difference_as_percent_of_the_mean_size": 17.7, "mean_absolute_difference_in_changes_between_members_as_percent_of_their_mean_size": 19.1}, "RPBE against r²SCAN+rVV10": {"on_each_member's_sign": {"agree": 3, "disagree": 0}, "on_each_pair's_order": {"agree": 3, "disagree": 0}, "mean_difference": 0.521, "mean_absolute_difference_as_percent_of_the_mean_size": 19.2, "mean_absolute_difference_in_changes_between_members_as_percent_of_their_mean_size": 13.3}}}]}